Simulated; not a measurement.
{"formula": "Ag2Ga2Te3Se", "space_group": "C2", "property": "point defect", "of": {"defect": "Ag on Ga's site"}, "method": {"name": "r²SCAN+rVV10 supercell at one k-point, searched from several starting structures in PBEsol, corrected for its size, and set against HSE06's band edges", "program": "VASP 6.6.1, with our DFT code for the band edges and the permittivity, and pydefect 0.10.1 for the correction", "known_error": "This sort of defect wasn't checked systematically, but donors' levels deeper than 0.1 eV were 0.4 eV from measured ones on average, and anion vacancies' 0.6 eV; formation energies were 0.5 eV off for Schottky and Frenkel pairs, nearly all in halides, and a like calculation of neutral oxygen vacancies was 0.8 eV off."}, "notes": ["Charges from +2 to −4 were calculated, in a supercell of 48 atoms whose images lie 11.6 Å apart. There, at one mean-value k-point, away from Γ, VASP relaxed 23 defect structures with PBEsol, and then, with r²SCAN+rVV10, the best at each charge that the defect held. A relaxation stops, often at its first step in the second functional, once it is predicted to gain under 4 meV more in the first or 8 meV in the second, and that gain is counted. One that runs out of steps may have up to 50 meV left. The size correction (after Kumagai and Oba) uses a static permittivity of 11.6 to 12.0 by axis.", "The remaining notes are on the crystal's structure and ground state.", "r²SCAN+rVV10 puts Cu's and Ag's filled d levels too high, so such a compound's gap is typically 0.6 to 1.1 eV too narrow, and can close.", "With spin–orbit coupling a gap in r²SCAN+rVV10 is usually too narrow, so it needn't be nearer the real one than the gap without."], "caution": "Some of these results are doubtful; see the notes after them.", "values": {"host_band_gap_eV": 1.26, "stable_charges": [0, -1, -2], "transition_levels": [{"charges": "0/-1", "above_valence_band_eV": 0.17, "below_conduction_band_eV": 1.08, "kind": "probably a shallow acceptor"}, {"charges": "-1/-2", "above_valence_band_eV": 0.49, "below_conduction_band_eV": 0.77}], "formation_energy_with_fermi_level_at_valence_band_top_eV": {"0": 1.46, "-1": 1.64, "-2": 2.13}, "formation_energy_with_fermi_level_in_mid_gap_eV": 0.87, "growth_for_these_energies": {"favours_the_defect": "most", "chemical_potentials_from_elements_at_0_K_eV": {"Ag": -0.12, "Ga": -1.08}, "in_equilibrium_with": ["the phases into which the crystal would decompose, in its place", "elemental Te", "solid Ag₂Te from the Materials Project", "solid AgGaTe₂ from the Materials Project"]}, "opposite_growth": {"chemical_potentials_from_elements_at_0_K_eV": {"Ag": 0.0, "Ga": -0.72}, "in_equilibrium_with": ["the phases into which the crystal would decompose, in its place", "elemental Ag", "solid Ag₂Te from the Materials Project", "solid AgGaTe₂ from the Materials Project"], "adds_to_formation_energy_eV": 0.24}, "unpaired_electrons": {"0": null, "-1": 1, "-2": 0}}, "structure": {"cell": {"a": 13.197, "b": 6.291, "c": 6.198, "beta": 117.02}, "sites": [["Ag", "4c", 0.1179, 0, 0.857], ["Ga", "4c", 0.1218, 0.4778, 0.3822], ["Te", "2a", 0, 0.7118, 0], ["Te", "4c", 0.2499, 0.7345, 0.7341], ["Se", "2b", 0, 0.2663, 0.5]], "relaxed_in": "r²SCAN+rVV10", "starting_structure": "a calculated one from the Open Quantum Materials Database"}, "ground_state": {"method": "r²SCAN+rVV10", "program": "our DFT code", "energy_above_hull_meV_per_atom": 9, "magnetic_order": "none"}, "notes_on_the_results": {"notes": ["Aligned by the mean electrostatic potential, HSE06's valence-band top lies 0.28 eV below r²SCAN+rVV10's, and its conduction-band bottom 0.23 eV above r²SCAN+rVV10's, whose gap is 0.75 eV with the supercell's settings. These values leave out spin–orbit coupling, which narrows the ground state's gap by 0.14 eV. Unless it is said below, a deep level stays put while those edges move, so its depth changes by that edge's shift.", "At a charge of 0 and −1 the hole has a wide orbital made of the band's own states, so that hole's energy is counted from the valence-band top, and moves with it from r²SCAN to HSE06.", "At a charge of −2, it has 1 Se at 2.59 Å and 3 Te at 2.74 Å, where Ga had 1 Se at 2.44 Å and 3 Te at 2.62 Å. At a charge of −1, with one unpaired electron and 32% of the atoms' spin on two Te and one Ag, it has 1 Se at 2.59 Å and 3 Te at 2.73 Å, where Ga had 1 Se at 2.44 Å and 3 Te at 2.62 Å. At a charge of 0, it has 1 Se at 2.59 Å and 3 Te at 2.70 to 2.73 Å, where Ga had 1 Se at 2.44 Å and 3 Te at 2.62 Å.", "These energies put the crystal 9 meV per atom above its competing phases of other formulas, which is within the functional's error, so it is taken as level with them, which narrows the chemical potentials' range or fixes them.", "The following capture's numbers are only for information, and aren't settled, since a carrier has a wide orbital, which so small a cell confines. At a charge of −1 the defect can capture an electron from the conduction-band bottom, which frees 0.77 eV. The atoms then move, by 1.9 amu^½ Å in mass-weighted distance, and give 0.06 eV to phonons, so the emission peaks at 0.71 eV. Of that relaxation, 0.03 eV is the correction for the cell's size, mostly for the ions' polarisation beyond it. The motion and its forces are only those within the cell. They relax too little within the cell for the phonons' energy to be told from noise, but by a classical estimate the band is 0.13 eV wide at half its height at 300 K. As it came, that energy is 17 meV, for a Huang–Rhys factor of 3.3, which is only for information. The two states' parabolas cross 2.2 eV up, which is the classical barrier to capture without light. Any error in HSE06's gap passes into these energies.", "Where Ag has a partly filled d or f shell, its levels are less sure, since r²SCAN misplaces such a shell. The spin isn't settled, since with two unpaired electrons the charge of 0 lies only about 0.03 eV higher than with none.", "With the Fermi level at the valence-band top, the formation energy is 1.56 eV at a charge of +1. By these runs that charge is never stable, and in a larger cell the defect may not keep it.", "With the Fermi level less than 0.20 eV below the conduction-band bottom its energy is below zero, so it would form until it had pushed the Fermi level back.", "The level (0/−1) is probably shallow, since nearly all of its depth is the correction for the cell's size. Each charge's spin was chosen at a k-point that splits degenerate levels, and in PBEsol unless another came close there, so a higher one may be the true one. Only the nearest neighbours are listed, so longer bonds may be left out."]}, "run_times": {"this_property": ["Our DFT code, r²SCAN single point, 2 runs (8 atoms): 12 s (48 k-points) and 27 s (180 k-points) on 4 vCPUs (AMD EPYC).", "Our DFT code, r²SCAN single point with band energies (8 atoms, 120 k-points, bands at 157 k-points): 16 s on 16 vCPUs (AMD EPYC).", "Our DFT code, r²SCAN single point with band energies, 2 runs (8 atoms): 22 s (120 k-points, bands at 5 k-points) and 23 s (75 k-points, bands at 4 k-points) on 4 vCPUs (AMD EPYC).", "Our DFT code, HSE06 single point with band energies (8 atoms, 75 k-points, bands at 1 k-point): 2.2 min on 16 vCPUs (AMD EPYC).", "Our DFT code, HSE06 single point (8 atoms, 75 k-points): 2.1 min on 16 vCPUs (AMD EPYC).", "Our DFT code, r²SCAN DFPT Γ-point phonons, permittivity and Born charges with their ground state (8 atoms, 180 k-points, further k-points of its own for the field's response): 4.6 min on 16 vCPUs (AMD EPYC).", "pydefect, finite-size charge corrections, 25 runs: 2 to 3 s each on 4 vCPUs (AMD EPYC), summing to 65 s.", "Its runs, timed or not, include those on the perfect crystal, and any on an element, but not those behind its hull of competing phases."]}}